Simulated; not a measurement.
{"formula": "MgB12C2", "space_group": "C2/c", "property": "lattice thermal conductivity", "of": {"temperature_K": 300}, "method": {"name": "the phonons' Boltzmann equation with three-phonon, four-phonon and isotope scattering, and wave-like tunnelling between branches, on forces from r²SCAN", "program": "The DFT code, phono3py 4.13 and FourPhonon 1.3, with our own scripts for the force constants", "known_error": "In our test of r²SCAN near 300 K on 44 crystals that are bonded in three dimensions, it lay typically 13% above single crystals' measured values and 50% above polycrystals', and one in ten was off by a factor of 2."}, "notes": ["The conductivity is a mean over directions, for the perfect lattice as it is at 0 K, whether or not that survives to this temperature.", "The force constants were fitted to the forces in 70 randomly displaced supercells, with Born charges found by perturbation theory with r²SCAN.", "The strongest bonds set the cubic forces' share, which says little of a loosely held atom.", "The carriers' medians are weighted by the heat that each mode carries, and that of the free path needn't be the product of the other two. These medians follow whichever modes still carry the heat, so more scattering can raise them.", "Branches are counted from the lowest at each wavevector.", "The phonons' mesh has 150 wavevectors, and a listed mode's share of the heat is that of all its equivalent wavevectors together. The modes nearest Γ also stand for the longer waves that the mesh misses, so their shares, and those of the lowest frequencies, depend on the mesh.", "Tunnelling between branches is in the conductivity, and is left out of the shares of the heat and of the medians.", "The crystal is taken as perfectly ordered, and any mixing of its elements on one kind of site, as in a solid solution, would usually lower the conductivity, and greatly if their masses differ widely.", "Wavevectors q are in the reciprocal axes of the conventional cell.", "The remaining notes are on the crystal's structure and ground state.", "The gap in r²SCAN is typically 20 to 30% too narrow, by our tests."], "structure": {"cell": {"a": 7.243, "b": 8.759, "c": 7.239, "beta": 105.33}, "sites": [["Mg", "4e", 0, 0.1672, 0.25], ["B", "8f", 0.0752, 0.2529, 0.9786], ["B", "8f", 0.103, 0.083, 0.8523], ["B", "8f", 0.1026, 0.4239, 0.8534], ["B", "8f", 0.1303, 0.3611, 0.6201], ["B", "8f", 0.1312, 0.1442, 0.6184], ["B", "8f", 0.2283, 0.2504, 0.8254], ["C", "8f", 0.2471, 0.0406, 0.4977]], "relaxed_in": "r²SCAN", "starting_structure": "a calculated one from the Open Quantum Materials Database"}, "values": {"conductivity_W_per_m_K": 43, "conductivity_by_axis_W_per_m_K": {"a": 45, "b": 35, "c": 44}, "principal_conductivities_W_per_m_K": [35, 40, 53], "isotopically_pure_conductivity_W_per_m_K": 49, "conductivity_in_100_nm_grains_W_per_m_K": 20, "conductivity_by_axis_within_one_100_nm_grain_W_per_m_K": {"a": 22, "b": 14, "c": 21}, "frequency_below_which_heat_is_carried_in_100_nm_grains_cm-1": {"50%": 272, "90%": 513}, "percent_of_heat_by_the_lowest_three_branches_in_100_nm_grains": 39, "lattice_thermal_diffusivity_mm2_per_s": 17, "isochoric_heat_capacity_MJ_per_m3_K": 2.44, "heat_carriers": {"median_free_path_nm": 130, "median_speed_km_per_s": 7.7, "median_lifetime_ps": 18, "percent_of_heat_capacity_that_carries_half_the_heat": 0.69}, "frequency_below_which_heat_is_carried_cm-1": {"50%": 153, "90%": 422}, "percent_of_heat_by_frequency_cm-1": {"0 to 100": 15, "100 to 200": 48, "200 to 300": 13, "300 to 400": 12, "400 to 500": 5, "500 to 600": 3, "over 600": 3}, "percent_of_heat_by_branch": {"1": 22, "2": 25, "3": 17, "4": 0, "5": 4, "6": 5, "7 to 90": 26}, "modes_that_carry_the_most_heat": [{"branch": 3, "at": "q = (0, 0, 1/5)", "equivalent_wavevectors": 2, "frequency_cm-1": 132, "speed_km_per_s": 14, "lifetime_ps": 29, "percent_of_heat": 4.9}, {"branch": 2, "at": "q = (0, 1/3, 0)", "equivalent_wavevectors": 2, "frequency_cm-1": 116, "speed_km_per_s": 8.7, "lifetime_ps": 47, "percent_of_heat": 4.8}, {"branch": 3, "at": "q = (1/5, 0, 0)", "equivalent_wavevectors": 2, "frequency_cm-1": 131, "speed_km_per_s": 14, "lifetime_ps": 26, "percent_of_heat": 4.2}, {"branch": 3, "at": "q = (0, 1/3, 0)", "equivalent_wavevectors": 2, "frequency_cm-1": 154, "speed_km_per_s": 10, "lifetime_ps": 24, "percent_of_heat": 3.6}, {"branch": 1, "at": "q = (0, 0, 1/5)", "equivalent_wavevectors": 2, "frequency_cm-1": 85, "speed_km_per_s": 8.6, "lifetime_ps": 53, "percent_of_heat": 3.5}, {"branch": 2, "at": "q = (1/5, 0, 0)", "equivalent_wavevectors": 2, "frequency_cm-1": 91, "speed_km_per_s": 9.5, "lifetime_ps": 42, "percent_of_heat": 3.4}, {"branch": 2, "at": "q = (0, 0, 1/5)", "equivalent_wavevectors": 2, "frequency_cm-1": 91, "speed_km_per_s": 9.4, "lifetime_ps": 39, "percent_of_heat": 3.2}, {"branch": 1, "at": "q = (1/5, 0, 0)", "equivalent_wavevectors": 2, "frequency_cm-1": 85, "speed_km_per_s": 8.6, "lifetime_ps": 46, "percent_of_heat": 3.1}], "heat_capacity_weighted_anharmonic_linewidth_percent_of_frequency": 0.28, "cubic_forces_at_classical_thermal_displacements_percent_of_harmonic": 11, "four_phonon_percent_of_heat_carrying_phonons_scattering": 4, "tunnelling_percent_of_conductivity": 2}, "ground_state": {"method": "r²SCAN", "program": "dft", "energy_above_hull_meV_per_atom": 0, "magnetic_order": "none"}, "notes_on_the_results": {"notes": ["The direction of the lowest principal value lies along b.", "The conductivity would be 4% higher without four-phonon scattering, and unchanged in the relaxation-time approximation.", "Our own correction for the longest sound waves, which phono3py's mesh samples poorly, gives 21% of the conductivity.", "The grains' walls are taken to scatter every phonon. The conductivity in grains includes 0.67 W/(m K) of tunnelling, which was calculated again with the walls' scattering added to the modes' widths. The values by axis within one grain include tunnelling.", "By the fitted force constants, the lowest optical mode at Γ is 197 cm⁻¹, with 94% of its kinetic energy on Mg; and the lowest mode of the waves that double the cell, at q = (1/2, 1/2, 1/2), is 166 cm⁻¹, moving the atoms mostly along b, with 55% of its kinetic energy on Mg and 40% on B. A mode can be low because its atoms are heavy, so these shares needn't show which atom is held most loosely.", "A separate calculation of its harmonic spectrum, by frozen waves, found no imaginary mode at its own wavevectors."]}, "run_times": {"this_property": ["Drawing of randomly displaced supercells: 4 s on 4 vCPUs (AMD EPYC).", "r²SCAN single point, 74 runs: from 6 s (90 atoms, 12 k-points) to 42 s (150 atoms, 12 k-points) on 16 vCPUs, summing to 16 min.", "r²SCAN DFPT permittivity and Born charges with their ground state (30 atoms, 63 k-points, further k-points of its own for the field's response): 33 s on 16 vCPUs (AMD EPYC).", "phono3py and FourPhonon, phonon Boltzmann transport with three-phonon scattering and randomly sampled four-phonon processes, after a fit of force constants to given forces (30 atoms, 150 three-phonon q-points): 11 min on 16 vCPUs (AMD EPYC).", "Together these used 7.4 vCPU-hours."]}}